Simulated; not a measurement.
{"formula": "Cs4NaAu3", "space_group": "Pmm2", "property": "relaxed structure and formation energy", "method": {"name": "r²SCAN", "program": "our DFT code", "known_error": "On alloys and other crystals with few anions or none in our tests, it missed measured formation enthalpies by 0.05 eV per atom and volumes by 1.5% on average. Its competing phases and elements may have used any of our builds. Put on one zero, their energies agreed within 0.13 meV per atom in nine of ten, but about one magnetic run in fifty ended in another state."}, "notes": ["A learned potential took the relaxation's first steps, and DFT finished it. No distortion of lower symmetry was looked for, except any that an order of spins or orbitals brings, so the crystal may be unstable against one.", "The values with spin–orbit coupling rest on a further run, with no atom moved. All the others leave it out. In our tests on six compounds, our DFT code and VASP differed by 0.01 eV per atom on average in the coupling's effect on the formation energy.", "The hull is built from a list of measured and predicted phases of these elements, in the same method. Most of those were relaxed by a learned potential and then loosely by DFT, which in a few left the potential's cell as it was.", "In our tests the cohesive energies of 22 transition metals missed by 0.4 eV per atom on average, and a compound carries its elements' errors in proportion.", "The states at the Fermi level are averaged over about 0.1 eV.", "A label such as Cs1 counts that element's sites, in the structure's order.", "The formation energy is relative to bcc Cs, bcc Na and fcc Au.", "Our list of phases has no other structure of this formula, so none was compared."], "values": {"formation_energy_eV_per_atom": -0.246, "energy_above_hull_meV_per_atom": 43, "cohesive_energy_eV_per_atom": 2.01, "band_gap_eV": 0.0, "states_at_fermi_level_per_eV_per_atom": 0.26, "unenhanced_sommerfeld_coefficient_mJ_per_K2_per_mol_of_atoms": 0.61, "density_g_per_cm3": 5.27, "volume_Å3_per_atom": 45.12, "magnetic_order": "none", "formation_energy_with_spin_orbit_eV_per_atom": -0.216, "band_gap_with_spin_orbit_eV": 0.0, "states_at_fermi_level_with_spin_orbit_per_eV_per_atom": 0.26, "dimensions_of_bonding": 3, "is_polar": true, "nearest_neighbours_Å": {"Na–Au": 2.97, "Au–Au": 2.99, "Cs–Au": 3.55}, "neighbours": {"Cs1": "6 Au (2 at 3.55 and 4 at 3.76 Å), 6 Cs (2 at 4.25 and 4 at 4.73 Å) and 1 Na at 4.74 Å", "Cs2": "5 Au (1 at 3.62 and 4 at 3.86 Å), 2 Na at 3.79 Å and 4 Cs at 4.52 Å", "Cs3": "7 Au (2 at 3.60, 4 at 3.78 and 1 at 3.91 Å) and 6 Cs (2 at 4.25 and 4 at 4.52 Å)", "Cs4": "3 Au (1 at 3.89 and 2 at 4.14 Å), 4 Na at 4.04 Å and 4 Cs at 4.73 Å", "Na": "2 Au at 2.97 Å (120° apart) and 6 Cs (2 at 3.79 and 4 at 4.04 Å)", "Au1 and Au3": "2 Au at 2.99 Å (118° apart) and 7 Cs at 3.55 to 3.89 Å", "Au2": "2 Na at 2.97 Å (120° apart) and 7 Cs (4 at 3.86, 1 at 3.91 and 2 at 4.14 Å)"}, "lowest_mixture_of_other_formulas": [{"formula": "Cs5Au4", "space_group": "Pnma", "share_of_atoms": 0.703, "formation_energy_eV_per_atom": -0.335, "structure_is_by_analogy": true}, {"formula": "Na2Au", "space_group": "I4/mcm", "share_of_atoms": 0.188, "formation_energy_eV_per_atom": -0.284, "structure_is_from": "the Materials Project"}, {"formula": "Cs", "share_of_atoms": 0.109}], "energy_above_that_mixture_meV_per_atom": 43}, "structure": {"cell": {"a": 5.14, "b": 5.19, "c": 13.53}, "sites": [["Cs", "1a", 0, 0, 0], ["Cs", "1b", 0, 0.5, 0.4461], ["Cs", "1c", 0.5, 0, 0.2499], ["Cs", "1d", 0.5, 0.5, 0.7777], ["Na", "1a", 0, 0, 0.6497], ["Au", "1b", 0, 0.5, 0.1789], ["Au", "1c", 0.5, 0, 0.539], ["Au", "1d", 0.5, 0.5, 0.0653]], "relaxed_in": "r²SCAN", "before_relaxation": {"source": "a calculated one from the Alexandria database", "space_group": "Pmm2", "cell": {"a": 5.22, "b": 5.236, "c": 13.579}, "sites": [["Cs", "1a", 0, 0, 0], ["Cs", "1b", 0, 0.5, 0.4518], ["Cs", "1c", 0.5, 0, 0.252], ["Cs", "1d", 0.5, 0.5, 0.7769], ["Na", "1a", 0, 0, 0.6585], ["Au", "1b", 0, 0.5, 0.1837], ["Au", "1c", 0.5, 0, 0.544], ["Au", "1d", 0.5, 0.5, 0.0649]]}}, "notes_on_the_results": {"notes": ["No lower state came from starting with parallel spins.", "It has no gap, as the valence and conduction bands overlap, by at least 0.37 eV.", "With spin–orbit coupling it has no gap, as the valence and conduction bands overlap by at least 0.43 eV. Without it there is none, as they overlap by at least 0.37 eV. The two overlaps come from different k-points, so a change in them needn't all be the coupling's."]}, "run_times": {"relaxation_and_ground_state": ["The learned potential PET-MAD, first guess at the structure, which DFT may not use (8 atoms): 21 s on 4 vCPUs (Intel Xeon).", "Our DFT code, r²SCAN single point, 4 runs (8 atoms): from 17 s (100 k-points, light settings) to 93 s (32 k-points, spin-polarised) on 4 vCPUs (Intel Xeon), summing to 3.2 min.", "Our DFT code, r²SCAN relaxation, 2 runs (8 atoms): 12 s (100 k-points, 6 steps) and 21 s (240 k-points, 4 steps) on 16 vCPUs (Intel Xeon).", "Our DFT code, r²SCAN single point with band energies, 2 runs (8 atoms, 128 k-points): 21 s (bands at 144 k-points) and 38 s (bands at 417 k-points) on 16 vCPUs (Intel Xeon).", "Our DFT code, r²SCAN single point with band energies (8 atoms, 128 k-points, bands at 17 k-points): 35 s on 4 vCPUs (Intel Xeon).", "Our DFT code, r²SCAN single point with density of states (8 atoms, 64 k-points, 512-point k-mesh for the density of states): 15 s on 16 vCPUs (Intel Xeon).", "Our DFT code, r²SCAN+SOC single point with density of states (8 atoms, 64 k-points, 512-point k-mesh for the density of states): 45 s on 16 vCPUs (Intel Xeon).", "Our DFT code, r²SCAN+SOC single point with band energies (8 atoms, 64 k-points, bands at 16 k-points): 21 s on 16 vCPUs (Intel Xeon).", "Together these used 63 vCPU-minutes."]}}